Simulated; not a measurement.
{"formula": "CsAuBr2", "space_group": "R-3m", "property": "refractive index and optical absorption", "method": {"name": "r²SCAN+rVV10 by independent particles, moved to HSE06's gap, without excitons, local fields, phonons or spin–orbit coupling", "program": "dft", "known_error": "In our tests on 54 crystals with direct gaps over 1.2 eV, it missed the refractive index measured below the gap by 3% on average, while Abbe numbers were about a quarter too high, and absorption near the edge was often only half the measured."}, "notes": ["If p, d or f levels of Au form a band edge, spin–orbit coupling mixes them, which can brighten a weak or forbidden transition, though not one that parity forbids, and can shrink the spread between polarisations.", "The onsets rest on HSE06's gap, which is too narrow in such halides, and leave out excitons, which lower a real edge and so take back part of that error. In our tests on five, that gap lay from 1.5 eV under the measured edge of absorption to 0.3 above it.", "Coordinates of k are in the reciprocal axes of the conventional cell.", "The remaining notes are on the crystal's structure and ground state.", "In our tests on compounds of Rh, Ir, Pd, Pt or Au with oxygen or a halogen, the gap in r²SCAN+rVV10 was typically 30 to 50% narrower than HSE06's, which may itself be too wide.", "With spin–orbit coupling a gap in r²SCAN+rVV10 is usually too narrow, so it needn't be nearer the real one than the gap without."], "caution": "Some of these results are doubtful; see the notes after them.", "values": {"refractive_index_at_long_wavelengths": 1.59, "electronic_permittivity": 2.53, "refractive_index_at_589_nm": 1.62, "refractive_index_at_589_nm_by_polarisation": {"across c": 1.55, "along c": 1.75}, "birefringence_at_long_wavelengths": 0.183, "birefringence_at_589_nm": 0.201, "abbe_number": 31, "onset_of_direct_absorption_at_1_per_μm_eV": 5.05, "onset_above_band_gap_eV": 0.56, "onset_of_direct_absorption_at_10_per_μm_eV": 5.81, "direct_absorption_at_589_nm_per_μm": 0, "efficiency_of_an_ideal_solar_cell_0.5_μm_thick_by_direct_absorption_percent": 0.0}, "structure": {"cell": {"a": 5.903, "c": 21.562}, "sites": [["Cs", "3a", 0, 0, 0], ["Au", "3b", 0, 0, 0.5], ["Br", "6c", 0, 0, 0.3891]], "relaxed_in": "r²SCAN+rVV10", "starting_structure": "a calculated one from the Alexandria database"}, "ground_state": {"method": "r²SCAN+rVV10", "program": "dft", "energy_above_hull_meV_per_atom": 195, "magnetic_order": "none"}, "notes_on_the_results": {"notes": ["Every transition is moved up by 0.93 eV, which makes the least direct gap 5.02 eV, as in HSE06. The band gap in HSE06 is 4.48 eV, and without phonons nothing is absorbed between the two.", "The transition across r²SCAN+rVV10's least direct gap, at a point near k = (0, 0, 0.44), is weak: its Kane energy 2|p|²/m is 0.43 eV, as a mean over polarisations (0.64 across c and 0.00 along c). That is summed over the 2 transitions within about 0.03 eV of the lowest. The first transition at that point whose mean Kane energy is 1 eV or more lies 1.02 eV higher.", "Some polarisation reaches 1 per μm at 5.03 eV, and at 5.16 eV all of them do, a spread of 0.13 eV. By axis, it is first reached at 5.03 eV across c and 5.16 eV along c.", "Up to 12 eV, the mean ε₂, smoothed by 0.1 eV, has peaks of 6.7 at 7.6 eV, 2.6 at 8.5 eV, 2.3 at 10.2 eV and 2.2 at 11.1 eV.", "Spin–orbit coupling, which is left out, narrows the least direct gap by 0.29 eV, and may move the onsets by as much."]}, "run_times": {"this_property": ["HSE06 single point with band energies (4 atoms, 25 k-points, bands at 4 k-points): 12 s on 16 vCPUs (Intel Xeon).", "r²SCAN+rVV10 single point with independent-particle optics (4 atoms, 108 k-points, 57 bands, k·p interpolation between the k-points): 26 s on 4 vCPUs (Intel Xeon).", "r²SCAN+rVV10 single point with independent-particle optics (4 atoms, 108 k-points, 1 k-point for the optics, 16 empty bands): 20 s on 4 vCPUs (Intel Xeon).", "Together these used 6.3 vCPU-minutes."]}}